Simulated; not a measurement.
{"formula": "InGaBr4", "space_group": "P2/c", "property": "surface energy and band edges", "of": {"face": "(0 1 0)", "termination": "In, with 2 Br at 1.43 Å and 4 Br at 2.64 Å beneath it as cut"}, "method": {"name": "r²SCAN+rVV10 on a slab, with HSE06 for the band edges that are marked so", "program": "dft", "known_error": "In our tests on ten faces, ionisation energies were on average 0.4 eV off in HSE06 and 0.8 in r²SCAN, and up to 1.1 and 1.7 too low (MgO), and seven faces' affinities 0.3 and 0.4 eV off on average, and up to 0.9 and 1.2; the surface energy is untested."}, "notes": ["The cut isn't flat, but goes round some atoms.", "The cut breaks 7.4 In–Br (3.43 to 3.56 Å) bonds per nm², for the two new faces together.", "The slab is bare and stoichiometric. A learned potential (PET-OMat) chose its cut and starting positions, from which r²SCAN+rVV10 relaxed it, with its middle held. A reconstruction may have been missed.", "The remaining notes are on the crystal's structure and ground state.", "The gap of a halide in r²SCAN+rVV10 is typically 25 to 35% too narrow, by our tests."], "structure": {"cell": {"a": 8.679, "b": 7.332, "c": 13.027, "beta": 106.3}, "sites": [["In", "2e", 0, 0.0888, 0.25], ["In", "2f", 0.5, 0.6211, 0.25], ["Ga", "4g", 0.2843, 0.2127, 0.047], ["Br", "4g", 0.1531, 0.4267, 0.1264], ["Br", "4g", 0.1993, 0.2622, 0.8612], ["Br", "4g", 0.21, 0.0798, 0.5858], ["Br", "4g", 0.4394, 0.2598, 0.3921]], "relaxed_in": "r²SCAN+rVV10", "starting_structure": "a calculated one from the Materials Project", "slab": {"atoms": 72, "thickness_A": 22.0, "surface_cell": {"a": 8.68, "b": 13.03, "gamma": 106.3}}}, "values": {"surface_energy_J_per_m2": 0.14, "ionisation_energy_eV": 5.87, "electron_affinity_eV": 2.92, "ionisation_energy_hse06_eV": 6.12, "electron_affinity_hse06_eV": 2.58, "gap_at_face_eV": 2.95, "tensile_surface_stress_averaged_over_directions_N_per_m": 0.1, "outer_atoms_move_out_from_slab_middle_A": {"In": -0.41}}, "ground_state": {"method": "r²SCAN+rVV10", "program": "dft", "energy_above_hull_meV_per_atom": 0, "magnetic_order": "none"}, "notes_on_the_results": {"notes": ["Another cut of this face gives 0.16 J/m²."]}, "run_times": {"this_property": ["The learned potential PET-OMat, first guess at the structure, which DFT may not use (24 atoms): 15 s on 4 vCPUs (AMD EPYC).", "The learned potential PET-OMat, screening and relaxations of candidate slabs, 3 runs (at most 128 atoms): from 1.8 min (1 face) to 10 min (15 faces) on 16 vCPUs, summing to 16 min.", "r²SCAN+rVV10 relaxation in a fixed cell (48 atoms, 6 k-points, cell with vacuum, 7 steps): 43 s on 16 vCPUs (AMD EPYC).", "r²SCAN+rVV10 single point, 4 runs: from 15 s (24 atoms, 18 k-points) to 1.8 min (24 atoms, 24 k-points) on 4 vCPUs, summing to 3.1 min.", "r²SCAN+rVV10 relaxation in a fixed cell, 5 runs (cell with vacuum): from 40 s (72 atoms, 4 k-points, 4 steps) to 81 s (72 atoms, 4 k-points, 11 steps) on 16 vCPUs (AMD EPYC), summing to 4.2 min.", "r²SCAN+rVV10 single point, 7 runs (cell with vacuum): from 12 s (48 atoms, 2 k-points) to 30 s (72 atoms, 6 k-points) on 16 vCPUs (AMD EPYC), summing to 2.3 min.", "r²SCAN+rVV10 single point with band energies, 2 runs (72 atoms, 6 k-points, bands at 17 k-points, cell with vacuum): 61 to 92 s each on 16 vCPUs (AMD EPYC).", "HSE06 single point with band energies (24 atoms, 12 k-points, bands at 2 k-points): 26 s on 32 vCPUs (AMD EPYC).", "r²SCAN+rVV10 single point with band energies (24 atoms, 12 k-points, bands at 1 k-point): 11 s on 4 vCPUs (AMD EPYC 9R45).", "HSE06 single point, 2 runs (48 atoms, 2 k-points, cell with vacuum): 55 to 70 s each on 16 vCPUs (AMD EPYC).", "Together these used 7.9 vCPU-hours.", "These runs were for 4 cuts of its faces together."]}}